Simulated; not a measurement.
{"fragment": "PH2", "formula": "PH2", "face": "RhAl(110)", "about": "Part of a network of reactions for the thermal atomic layer deposition of RhAl on itself. The slab was cut from the crystal at rev-vdW-DF2's lattice (a = 2.990 Å), and is 6.4 Å thick, with its lowest 50% of atoms held and Al and Rh outermost. In rev-vdW-DF2 it had the lowest surface energy of 8 endings of 5 low-index faces that aren't polar, each in its smallest cell, at chemical potentials midway between those of the film's equilibria with its two neighbouring solids. In rev-vdW-DF2's tests of this slab with Cl, CO and an adatom, a finer k-mesh than the energies' moved an energy of adsorption by up to 0.04 eV (2.3%), a wider cell (where the site was the same) by 0.009 eV (0.5%), and more held layers by 0.06 eV (3.7%), where the percentages are of those energies' mean size.", "method": "Plane-wave PAW DFT. rev-vdW-DF2 made the structures and vibrations, from starts that learned potentials proposed, and r²SCAN+rVV10, optB88-vdW and RPBE are single points on those structures. optB88-vdW is close kin to rev-vdW-DF2, so their agreement shows little, and RPBE has no dispersion, so it binds large fragments too weakly. A star marks what is adsorbed. Each fragment is alone in its cell on a clean face, where a film that grows is crowded and rough. Energies are electronic, with no zero-point energy unless they say so. The slab is Al32Rh32, with its lowest 32 atoms held, in a cell of 1.01 nm² by 22.5 Å, with a dipole correction. Its k-mesh is 2×2 shifted for structures and 3×3 for energies, which are extrapolated from a Gaussian smearing of 0.2 eV. Each energy had a search for lower electronic states. rev-vdW-DF2's also tested for a magnet, and the other methods have spin only where it found one. Free molecules and solids were relaxed in rev-vdW-DF2 too, in cells and meshes of their own, and each method has one cutoff for them and the slab. Atoms count as bonded within 1.22 times the sum of their covalent radii plus 0.1 Å, and hollows of different stacking aren't told apart. Wavenumbers are with the slab held still, so by the reduced mass the stretch of a bond to one of its atoms is too low, by up to about half where that atom is much the lighter.", "search": "The learned potential PET-MAD relaxed 32 starts, which were made by docking it at random sites. It then tried 16 changes to the lowest. Another learned potential relaxed 96 more starts. DFT relaxed 2 of the proposed structures.", "known_errors": ["Against 9 binding energies of H, O and small molecules on Ru, Rh and Ir, derived from measurements, the mean absolute error was 0.33 eV (29% of the mean size) in rev-vdW-DF2, 0.49 (43%) in r²SCAN+rVV10, 0.33 (29%) in optB88-vdW and 0.29 (25%) in RPBE. In rev-vdW-DF2, all of them were too strong. RPBE's error is mostly that of NH₃ and two alkanes, which it binds too weakly or not at all. In rev-vdW-DF2, 7 differences between them of over 0.2 eV (0.61 on average) were 25% off, and 100% had the right sign. So rev-vdW-DF2 missed our pass mark (0.2 eV and 25%, with differences under 50% off and 85% right in sign). Trends between faces are barely tested. No measured case had a halogen, a precursor or a large ligand, or was on Mo or a compound.", "A random 75 early fragments were searched again, about three times as hard and from another seed. In rev-vdW-DF2 that found a state over 0.1 eV lower (3% of a mean formation energy) in 6 of them, by at most 0.8 eV. The larger ones among them had had about 50 to 65 starts on PET-MAD, where later ones have 112."], "formation_energy_eV": {"reaction": "PH3(g) → PH2* + 0.5 H2(g)", "rev-vdW-DF2": -1.7, "r²SCAN+rVV10": -1.93, "optB88-vdW": -1.59, "RPBE": -1.22, "range": "0.71 eV, 44% of their mean size (0.34 eV without RPBE)", "signs": "agree"}, "in_rev-vdW-DF2": {"bonded": "P to 2 Al and 2 Rh", "bonds_to_the_slab_Å": {"P1–Rh(s)": [2.33, 2.33], "P1–Al(s)": [2.91, 2.91]}, "own_bonds_Å": {"P1–H2": 1.43, "P1–H3": 1.43}, "bader_charge_e": -0.08, "bader_charges_e": {"P1": 0.83, "H2": -0.45, "H3": -0.45}, "work_function_eV": {"clean": 5.05, "with_it": 4.81}, "d_band_centre_of_the_bonded_atoms_when_clean_eV": -1.61, "largest_move_of_a_slab_atom_Å": 0.15, "wavenumbers_cm-1": "117 209 314 489 520 521 1095 2278 2286", "poses_and_their_eV_above_it_on_the_structures_mesh": [["P to 2 Al and 2 Rh", 0.0], ["P to 1 Al and 2 Rh; H to 1 Rh", 0.37]], "structure_Å": "P1 0.00 0.00 1.78; H2 -0.87 0.62 2.72; H3 0.87 -0.62 2.73; Al(s) -1.82 1.28 -0.10; Al(s) 1.82 -1.29 -0.09; Rh(s) 0.82 1.16 -0.06; Rh(s) -0.82 -1.16 -0.06"}, "run_times": ["a search for a fragment's poses with the learned potential PET-MAD (67 atoms): 98 s on 16 vCPUs (Intel Xeon).", "relaxations with a learned potential, and not DFT (67 atoms): 7 s on one shared H100.", "rev-vdW-DF2 relaxation of a slab, 3 runs (64 to 67 atoms): 21 to 45 s each on 16 vCPUs (AMD EPYC).", "rev-vdW-DF2 single point on a slab, with a search for lower electronic states, 3 runs (64 to 67 atoms): 12 to 228 s each on 16 vCPUs (AMD EPYC, Intel Xeon).", "r²SCAN+rVV10 single point on a slab, with a search for lower electronic states, 2 runs (64 to 67 atoms): 55 to 143 s each on 16 vCPUs (AMD EPYC, Intel Xeon).", "optB88-vdW single point on a slab, with a search for lower electronic states, 2 runs (64 to 67 atoms): 19 to 41 s each on 16 vCPUs (AMD EPYC, Intel Xeon).", "RPBE single point on a slab, with a search for lower electronic states, 2 runs (64 to 67 atoms): 16 to 39 s each on 16 vCPUs (AMD EPYC, Intel Xeon).", "rev-vdW-DF2 force constants of an adsorbate by finite differences in the DFT code (67 atoms): 209 s on 16 vCPUs (Intel Xeon)."]}